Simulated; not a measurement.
{"formula": "ZnInAlTeSe3", "space_group": "P1", "property": "band gap", "method": {"name": "HSE06, without phonons or spin–orbit coupling, but for the values that name the coupling", "program": "dft", "known_error": "In our tests on 150 semiconductors to which it gave 1 to 4 eV, HSE06 missed the measured gap by 0.3 eV on average, and was up to about 1 eV too narrow in ionic ones."}, "notes": ["The change that spin–orbit coupling makes to the gap is from HSE06 made self-consistent with it.", "In our tests on 16 gaps under 4 eV, HSE06 with the coupling was 0.2 eV narrower than measured on average, and it can be 1 eV narrower in an ionic crystal."], "values": {"band_gap_eV": 2.15, "gap_type": "direct", "valence_top_at": "Γ", "conduction_bottom_at": "Γ", "least_direct_gap_eV": 2.15, "band_gap_with_spin_orbit_eV": 2.05, "least_direct_gap_with_spin_orbit_eV": 2.05}, "structure": {"cell": {"a": 5.679, "b": 5.689, "c": 7, "alpha": 112.79, "beta": 113.14, "gamma": 90.7}, "sites": [["Zn", "1a", 0, 0, 0], ["In", "1a", 0.2275, 0.7398, 0.4872], ["Al", "1a", 0.4854, 0.516, 0.0021], ["Te", "1a", 0.6385, 0.1592, 0.73], ["Se", "1a", 0.1011, 0.6071, 0.7556], ["Se", "1a", 0.3877, 0.3604, 0.2429], ["Se", "1a", 0.8361, 0.891, 0.2421]], "relaxed_in": "r²SCAN+rVV10", "starting_structure": "a calculated one from the Open Quantum Materials Database"}, "ground_state": {"method": "r²SCAN+rVV10", "program": "dft", "energy_above_hull_meV_per_atom": 33, "band_gap_eV": 1.74, "band_gap_with_spin_orbit_eV": 1.65, "magnetic_order": "none"}, "run_times": {"this_property": ["HSE06 single point with band energies (7 atoms, 4×4×4 k-mesh, bands at 2 k-points): 33 s on 16 vCPUs (AMD EPYC).", "HSE06 single point (7 atoms, 3×3×3 k-mesh): 26 s on 16 vCPUs (AMD EPYC).", "HSE06+SOC single point (7 atoms, 3×3×3 k-mesh): 56 s on 16 vCPUs (AMD EPYC).", "Together these used 31 vCPU-minutes."]}}